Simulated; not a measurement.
{"formula": "RaMg2Sb2", "space_group": "P-3m1", "property": "effective masses", "method": {"name": "r²SCAN+rVV10 without spin–orbit coupling or phonons, as the bare bands' conductivity masses, averaged over each edge's carriers at 300 K", "program": "The DFT code and BoltzTraP2 26.3.1", "known_error": "In our tests against HSE06 with spin–orbit coupling, r²SCAN's mean masses were 8% off for the electrons of 12 semiconductors and 13% off for the holes of nine, which were mostly too light."}, "notes": ["A carrier's mass is the harmonic mean over directions.", "The distance to the next band is the least at one k-point, among the states within 0.1 eV of the edge.", "Spin–orbit coupling on its heavy atoms can change the masses markedly.", "Spin–orbit coupling splits a degenerate valence top, and can make the holes' density-of-states mass lighter.", "The remaining notes are on the crystal's structure and ground state.", "Nearly all the compounds of Ra from which the hull is built are copies of like elements' compounds, so a missing competing phase is likelier than usual.", "The gap in r²SCAN+rVV10 is typically 20 to 30% too narrow, by our tests.", "With spin–orbit coupling a gap in r²SCAN+rVV10 is usually too narrow, so it needn't be nearer the real one than the gap without."], "structure": {"cell": {"a": 4.805, "c": 8.36}, "sites": [["Ra", "1a", 0, 0, 0], ["Mg", "2d", "1/3", "2/3", 0.3791], ["Sb", "2d", "1/3", "2/3", 0.725]], "relaxed_in": "r²SCAN+rVV10", "starting_structure": "a calculated one, made by putting other elements into a structure from the Materials Project or the Crystallography Open Database, with its cell estimated from like compounds, by learned potentials and a fit to DFT's volumes"}, "values": {"electron_mass_mₑ": 0.35, "electron_masses_by_direction_mₑ": {"in the ab plane": 0.26, "along c": 1.4}, "electron_density_of_states_mass_mₑ": 1.2, "effective_density_of_conduction_states_at_300_K_per_cm3": 3.2e+19, "conduction_bottom_at": "M", "distance_to_the_next_conduction_band_eV": 1.44, "hole_mass_mₑ": 0.51, "hole_masses_by_direction_mₑ": {"in the ab plane": 0.44, "along c": 0.79}, "hole_density_of_states_mass_mₑ": 1.1, "effective_density_of_valence_states_at_300_K_per_cm3": 2.7e+19, "valence_top_at": "Γ", "distance_to_the_next_valence_band_eV": 0.0}, "ground_state": {"method": "r²SCAN+rVV10", "program": "dft", "energy_above_hull_meV_per_atom": 0, "magnetic_order": "none"}, "notes_on_the_results": {"notes": ["Two bands meet at the valence top, to within 5 meV."]}, "run_times": {"this_property": ["r²SCAN+rVV10 single point with band energies (5 atoms, 75 k-points, bands at 44 k-points): 18 s on 4 vCPUs (Intel Xeon).", "r²SCAN+rVV10 single point with band energies, 5 runs (5 atoms, 75 k-points): from 7 s (bands at 255 k-points) to 21 s (bands at 250 k-points) on 16 vCPUs, summing to 71 s.", "BoltzTraP2, band interpolation and Boltzmann transport (5 atoms, 4 bands, 706 irreducible k-points): 39 s on 4 vCPUs (AMD EPYC).", "Together these used 23 vCPU-minutes."]}}